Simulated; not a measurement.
{"formula": "S", "space_group": "P3_121", "property": "band gap", "method": {"name": "HSE06, without phonons or spin–orbit coupling, but for the values that name the coupling", "program": "dft", "known_error": "In our tests on 150 semiconductors to which it gave 1 to 4 eV, HSE06 missed the measured gap by 0.3 eV on average, and was up to about 1 eV too narrow in ionic ones."}, "notes": ["The remaining notes are on the crystal's structure and ground state.", "Another structure of this formula, a measured one (COD 9011362) in space group Fddd, made of separate S₈ molecules, lies 42 meV per atom below the crystal."], "values": {"band_gap_eV": 2.94, "gap_type": "indirect", "valence_top_at": "L", "conduction_bottom_at": "A", "least_direct_gap_eV": 3.28, "least_direct_gap_at": "L", "band_gap_with_spin_orbit_eV": 2.94}, "measured": ["Measured on S (Fddd): band gap 2.5 eV.", "Measured on S (native sulfur, Fddd): band gap 2.6 eV (approximate)."], "structure": {"cell": {"a": 4.414, "c": 4.401}, "sites": [["S", "3a", 0.1914, 0, "1/3"]], "relaxed_in": "r²SCAN+rVV10", "starting_structure": "a calculated one from the Alexandria database"}, "ground_state": {"method": "r²SCAN+rVV10", "program": "dft", "energy_above_hull_meV_per_atom": 42, "band_gap_eV": 2.12, "magnetic_order": "none"}, "notes_on_the_results": {"notes": ["Spin–orbit coupling doesn't change the gap in r²SCAN on this structure, and so is taken not to change HSE06's."]}, "run_times": {"this_property": ["HSE06 single point with band energies (3 atoms, 5×5×5 k-mesh, bands at 3 k-points): 7 s on 16 vCPUs (AMD EPYC).", "r²SCAN single point, 2 runs (3 atoms): 3 s (5×5×5 k-mesh) and 6 s (675 k-points) on 4 vCPUs (AMD EPYC).", "r²SCAN single point with band energies, 2 runs (3 atoms, 5×5×5 k-mesh): 4 s (bands at 21 k-points) and 5 s (bands at 116 k-points) on 4 vCPUs (AMD EPYC).", "r²SCAN+SOC single point with band energies (3 atoms, 5×5×5 k-mesh, with a search for the band edges over many further k-points): 9 s on 4 vCPUs (AMD EPYC).", "Together these used 3.7 vCPU-minutes.", "Of these, the runs added for a study of the band edges with spin–orbit coupling (methods run: r²SCAN, r²SCAN+SOC) used 1.8 vCPU-minutes.", "A calculation may also rest on runs that weren't added for it."]}}